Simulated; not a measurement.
{"title": "Diffusion of C through Ni₃Al, as an interstitial", "series": ["C in intermetallic compounds, between the sites", "Light impurities in Ni₃Al, between the sites"], "method": "Plane-wave PAW DFT in VASP 6.6.1, in a neutral periodic cell of the ideal crystal, of fixed size, with no spin–orbit coupling. The supercells have no spin, though PBEsol tested the guest's main structures for a moment. The learned potentials PET-MAD-S 1.6 and PET-OMat-S 1.0 proposed structures and shaped the optimiser's steps, and give none of the values. r²SCAN relaxed them with quicker settings: a coarse 2×2×2 k-mesh, a smearing of 0.2 eV, a cutoff of 400 eV, and softer PAW datasets, some with fewer semicore shells. Those also gave the guest's force constants, by central differences with the host held still. Its final energies are single points at 500 eV, with the recommended or harder datasets, on a 6×6×6 mesh in the coarse mesh's density (Harris's energy), extrapolated from a smearing of 0.1 eV to none. For those each structure was given any symmetry that it had within 0.1 Å, and stretched to those datasets' lattice, which was relaxed at 800 eV. r²SCAN+rVV10, PBEsol and RPBE gave single points at those structures on the coarse mesh, stretched to each one's own lattice (for r²SCAN+rVV10 only to first order, by the pressure), and take r²SCAN's correction for the mesh and its force constants. Each relaxed its own gases and elements.", "search": "Between them the potentials found 20 forms and tried 70 paths. r²SCAN's runs on those that could matter numbered 8 for single points, 1 for relaxations and 1 for searches for saddles. Each new saddle that converged was followed down to its ends. Twenty random cases were searched again, harder and from another seed but with the same potentials. They gave no path that was over 0.02 eV (1%) lower. The guest may push out a host atom that stays near, but the crystal has no other defect. In a real film, grain boundaries are often much faster than the lattice.", "definitions": "A migration barrier is the highest saddle of the lowest path found on which the guest can travel without end in those directions, over its lowest form. Directions are on the conventional cell's three axes. The diffusivity is a lone interstitial's, from harmonic transition-state theory for each hop found, summed over the crystal's network of them. It counts only the guest's own vibrations, and leaves out the host's, tunnelling, recrossing, expansion, melting and changes of phase. The theory fails where a barrier is under a few kT, and an error of 0.1 eV is 0.75 decades at 400 °C. The activation energy and D₀ are those of the tangent to ln D against 1/kT. The permeability is the interstitials' steady flux times a film's thickness, with 1 bar of each named gas on one side and no guest on the other. It assumes a dilute solution, surfaces in equilibrium with the gases, and that no compound of the guest forms, so under a reactive gas it's only a coefficient, to be scaled down to the guest's real activity. A relaxation volume is the defect's swelling of the crystal at a fixed shape: the rise in the cell's pressure times its volume, over the bulk modulus for an even scaling of the perfect crystal. A free crystal's can differ much where the crystal is anisotropic or its atoms shift under pressure, and a small one even in sign. The strain energy is roughly what the even swelling would release, and hasn't been taken off.", "known_errors": "The main method was set against measurements of B, C, N or O in compounds: 1 of its activation energies was off by 8% (0.17 eV too high). That had too few cases for a verdict. Any other quantity here is unchecked. In tests, a still finer mesh moved barriers by up to 0.04 eV (3%) in eight cases, harder datasets at 600 eV by up to 0.01 eV (1%) in six, and a self-consistent density by as much in five. The fine mesh's own correction can be 0.2 eV (about 10%), so the path that the coarse one chose may not be quite the lowest. The cell's size wasn't tested. Relaxation volumes come from the coarse mesh, and were up to 12% off for five interstitials, and probably about 20% for copper's vacancy, though one doubtful test gave 50%. A hop that seemed to lie well under the highest had only one single point, which can miss its top.", "doubts": ["With spin, r²SCAN makes this crystal ferromagnetic. These runs leave that out."], "host": {"name": "Ni₃Al", "structure": "Cu₃Au type", "space_group": "Pm-3m (221)", "r²SCAN lattice constants, Å": [3.523, 3.523, 3.523], "r²SCAN bulk modulus, under a uniform stretch with no relaxation, GPa": 203, "supercell": "108 sites, about 11 Å or more from their images", "formation energy, eV per atom": {"r²SCAN": -0.42, "r²SCAN+rVV10": -0.41, "PBEsol": -0.45, "RPBE": -0.42}, "r²SCAN mean Bader charges, e": {"Ni": -0.68, "Al": 2.03}}, "traps": "In r²SCAN, the Al vacancy binds this guest by 0.19 eV. In r²SCAN, the Ni vacancy binds this guest by 0.17 eV. Such traps lower the effective diffusivity, but not the steady permeation by interstitials.", "values": {"migration barrier in all three dimensions, eV": {"static": {"r²SCAN": 2.86, "r²SCAN+rVV10": 2.88, "PBEsol": 2.99, "RPBE": 2.68}, "with zero-point energies": {"r²SCAN": 2.81, "r²SCAN+rVV10": 2.83, "PBEsol": 2.94, "RPBE": 2.64}}, "agreement": "r²SCAN, r²SCAN+rVV10, PBEsol and RPBE put the lowest static barrier from 2.68 to 2.99 eV, a spread of 11% of r²SCAN's value.", "diffusivity": {"log₁₀ D, with D in m²/s": {"100 °C": {"r²SCAN": -43.7, "r²SCAN+rVV10": -44.0, "PBEsol": -45.4, "RPBE": -41.3}, "400 °C": {"r²SCAN": -26.5, "r²SCAN+rVV10": -26.7, "PBEsol": -27.5, "RPBE": -25.2}, "800 °C": {"r²SCAN": -18.6, "r²SCAN+rVV10": -18.7, "PBEsol": -19.2, "RPBE": -17.8}}, "activation energy at 400 °C, eV": {"r²SCAN": 2.85, "r²SCAN+rVV10": 2.87, "PBEsol": 2.98, "RPBE": 2.67}, "log₁₀ D₀ at 400 °C, with D₀ in m²/s": {"r²SCAN": -5.2, "r²SCAN+rVV10": -5.2, "PBEsol": -5.2, "RPBE": -5.2}}, "log₁₀ of the permeability, in atoms m⁻¹ s⁻¹": {"under CH₄ and H₂": {"100 °C": {"r²SCAN": -18.1, "r²SCAN+rVV10": -16.9, "PBEsol": -16.7, "RPBE": -17.2}, "400 °C": {"r²SCAN": 2.5, "r²SCAN+rVV10": 3.2, "PBEsol": 3.3, "RPBE": 3.0}, "800 °C": {"r²SCAN": 12.3, "r²SCAN+rVV10": 12.7, "PBEsol": 12.8, "RPBE": 12.6}}}}, "the lowest form, in r²SCAN": {"form": "The guest lies 1.76 Å from the nearest site, which is one of Ni.", "guest's nearest atoms' distances, Å": {"Ni": [1.84, 1.84, 1.84, 1.84, 1.84, 1.84]}, "guest's Bader charge, e": -0.84, "guest's Bader volume, Å³": 7.0, "quanta of the guest's vibrations, meV": [86, 86, 86], "relaxation volume, Å³": 7.8, "strain energy of the fixed cell, eV": 0.03, "atoms around the guest (x y z from it, Å)": "Ni 0.00 0.00 -1.84; Ni 0.00 -1.84 0.00; Ni -1.84 0.00 0.00; Ni 1.84 0.00 0.00; Ni 0.00 1.84 0.00; Ni 0.00 0.00 1.84; Al -1.80 -1.80 -1.80; Al 1.80 -1.80 -1.80; Al -1.80 1.80 -1.80; Al 1.80 1.80 -1.80; Al -1.80 -1.80 1.80; Al 1.80 -1.80 1.80; Al -1.80 1.80 1.80; Al 1.80 1.80 1.80"}, "the highest saddle for travel in all three dimensions, in r²SCAN": {"on a hop in which": "the guest moves 2.49 Å", "form": "The guest lies 1.28 Å from the nearest site, which is one of Ni.", "guest's nearest atoms' distances, Å": {"Ni": [1.72, 1.72, 2.16, 2.16], "Al": [2.15, 2.15]}, "guest's Bader charge, e": -1.24, "guest's Bader volume, Å³": 9.5, "quanta of the guest's vibrations across the path, meV": [48, 120], "relaxation volume, Å³": 9.7, "strain energy of the fixed cell, eV": 0.05, "atoms around the guest (x y z from it, Å)": "Ni 0.00 -0.92 -1.45; Ni 0.00 1.45 0.92; Al -1.89 -0.72 0.71; Al 1.89 -0.72 0.71; Ni -1.63 1.00 -1.00; Ni 1.63 1.00 -1.00; Ni 0.00 -2.36 0.61; Ni 0.00 -0.61 2.36; Ni 0.00 1.10 -2.90; Ni 0.00 2.90 -1.10; Ni -1.81 -2.47 -1.15; Ni 1.81 -2.47 -1.15; Ni -1.81 1.15 2.47; Ni 1.81 1.15 2.47"}, "path": {"about": "These hops can be repeated without end, with any steps between forms that differ by under 0.35 Å, which are taken to have no barrier and aren't listed. Energies here are r²SCAN's with the quicker settings, which can be 0.1 eV or more off, over form A, which is the lowest. A form with no energy wasn't fully relaxed in DFT, and its shape may be a learned potential's.", "forms": {"A": {"energy, eV": 0.0, "form": "The guest lies 1.76 Å from the nearest site, which is one of Ni.", "guest's nearest atoms' distances, Å": {"Ni": [1.84, 1.84, 1.84, 1.84, 1.84, 1.84]}}, "B": {"energy, eV": null, "form": "The guest lies 1.76 Å from the nearest site, which is one of Al.", "guest's nearest atoms' distances, Å": {"Ni": [1.81, 1.81, 1.81, 1.82], "Al": [2.0, 2.0]}}}, "hops": [{"from": "A", "to": "B", "in which": "the guest moves 2.49 Å", "top, eV": 2.87}, {"from": "B", "to": "A", "in which": "the guest moves 2.49 Å", "top, eV": 2.87}]}, "run_times": ["a perfect crystal, relaxed in r²SCAN in VASP, 5 runs (1 to 4 atoms): 50 to 210 s each on 32 vCPUs (AMD EPYC, Intel Xeon).", "a perfect crystal, relaxed in PBEsol in VASP, 4 runs (1 to 4 atoms): 27 to 49 s each on 32 vCPUs (AMD EPYC, Intel Xeon).", "a perfect crystal, relaxed in RPBE in VASP, 4 runs (1 to 4 atoms): 27 to 111 s each on 32 vCPUs (AMD EPYC, Intel Xeon).", "a perfect crystal, relaxed in r²SCAN+rVV10 in VASP, 4 runs (1 to 4 atoms): 52 to 128 s each on 32 vCPUs (AMD EPYC, Intel Xeon).", "a reference gas, relaxed in r²SCAN in VASP, with its vibrations, 2 runs (2 to 5 atoms): 197 to 443 s each on 16 vCPUs (AMD EPYC).", "a reference gas, relaxed in PBEsol in VASP, with its vibrations, 2 runs (2 to 5 atoms): 195 to 223 s each on 16 vCPUs (AMD EPYC).", "a reference gas, relaxed in RPBE in VASP, with its vibrations, 2 runs (2 to 5 atoms): 90 to 269 s each on 16 vCPUs (AMD EPYC, Intel Xeon).", "a reference gas, relaxed in r²SCAN+rVV10 in VASP, with its vibrations, 2 runs (2 to 5 atoms): 550 to 2,214 s each on 16 vCPUs (AMD EPYC).", "single points in r²SCAN and r²SCAN+rVV10 in VASP, with Bader charges by critic2, and r²SCAN's levels on the fine mesh, 3 runs (108 to 109 atoms): 2,007 to 6,882 s each on 32 vCPUs (AMD EPYC, Intel Xeon).", "a PBEsol single point in VASP, on the coarse mesh, 3 runs (108 to 109 atoms): 553 to 1,039 s each on 16 vCPUs (AMD EPYC).", "a RPBE single point in VASP, on the coarse mesh, 3 runs (108 to 109 atoms): 502 to 884 s each on 16 vCPUs (AMD EPYC).", "a search for forms and paths with the learned potential PET-MAD-S 1.6, which only proposes structures (109 atoms): 1,046 s on 8 vCPUs (AMD EPYC).", "a search for forms and paths with the learned potential PET-OMat-S 1.0, which only proposes structures (109 atoms): 574 s on 8 vCPUs (AMD EPYC).", "the choice of the next runs, with any further paths from the learned potential PET-MAD-S 1.6, 3 runs: 2 to 3 s each on 4 vCPUs (AMD EPYC, Intel Xeon).", "a r²SCAN single point in VASP, to screen a proposed structure, 8 runs (109 atoms): 642 to 1,353 s each on 16 vCPUs (AMD EPYC).", "a r²SCAN relaxation in VASP, with the guest's force constants (109 atoms): 2,179 s on 32 vCPUs (AMD EPYC).", "a r²SCAN search for a saddle in VASP, with the guest's force constants and a descent to its ends (109 atoms): 3,880 s on 32 vCPUs (AMD EPYC).", "PBEsol single points in VASP, with and without spin, 2 runs (109 atoms): 2,017 to 2,524 s each on 16 vCPUs (Intel Xeon)."]}